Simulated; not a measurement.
{"formula": "Fe2(SeO3)3", "space_group": "P6_3/m", "property": "pair of antisites", "of": {"defect": "O and Se on each other's sites", "ends_as": "another defect, in which an exchanged atom lies far from the site that it was given", "charge": 0}, "method": {"name": "r²SCAN+U (U = 2.5 eV on Fe) supercell, relaxed in a fixed cell", "program": "dft", "known_error": "It wasn't checked against measurement; in our tests larger cells changed it by up to 0.52 eV, and may change it by more where the two atoms aren't neighbours or leave their sites."}, "notes": ["Two nearby atoms of unlike elements, from among O and Se, were exchanged in an antiferromagnetic supercell of 84 atoms that repeats every 10.8 Å, and all atoms were relaxed in the fixed cell.", "Only the neutral defect was calculated, though in a crystal with a gap a charged one may cost less.", "An element's sites are numbered in the order in which the structure lists them.", "The remaining notes are on the crystal's structure and ground state.", "In our tests on oxides, the gap in r²SCAN with a U missed measured ones by 0.5 eV on average, and was about as often too wide as too narrow.", "r²SCAN+U can choose the wrong magnetic order, or give one to a crystal that really has none."], "caution": "Some of these results are doubtful; see the notes after them.", "structure": {"cell": {"a": 7.942, "c": 7.371}, "sites": [["Fe", "4f", "1/3", "2/3", 0.0467], ["Se", "6h", 0.3056, 0.0331, 0.25], ["O", "6h", 0.1203, 0.5221, 0.25], ["O", "12i", 0.1781, 0.7599, 0.5706]], "relaxed_in": "r²SCAN+U (U = 2.5 eV on Fe)", "starting_structure": "a measured one from the Crystallography Open Database"}, "values": {"energy_to_exchange_two_nearby_atoms_eV": 3.66}, "ground_state": {"method": "r²SCAN+U", "program": "dft", "energy_above_hull_meV_per_atom": 0, "magnetic_order": "antiferromagnetic"}, "notes_on_the_results": {"notes": ["The cheapest pair is O2–Se (1.69 Å), whose exchange takes 3.66 eV.", "The exchanged Se ends 1.1 Å from the site that it was given, so the energy is that of what the swap turns into, and not of a plain pair of antisites. The distances that shorten by 0.4 Å or more, to under 3.6 Å, are 1 O–Se from 2.64 to 1.70 Å, 1 Fe–Se from 3.91 to 3.40 Å, 2 Fe–O from 3.38 to 2.92 Å, 1 O–Se from 3.39 to 2.94 Å, 1 O–Se from 4.00 to 3.46 Å, 1 O–O from 3.56 to 2.92 Å and 2 more, which may include new bonds. In all, 1 O and 1 Se move by 0.8 to 1.1 Å.", "The crystal's gap in r²SCAN+U is 2.71 eV, and the swap leaves 2.0 electrons in it, about 0.8 eV above the valence band. Its empty levels lie down to about 0.1 eV under the conduction band, and further filled levels lie up to about 0.3 eV above the valence band.", "With a U, electrons can settle in several states. Those beside the swap weren't fully searched, and no start moved an electron between atoms, so a lower state may have been missed.", "A learned potential (PET-OMat) finds the crystal itself ready to distort, which may be its own error, so DFT started from the undistorted crystal. Other minima weren't looked for, and one may be lower. Also relaxed: O1–Se (1.73 Å), 3.54 eV higher. The relaxation kept any symmetry that the pair has, which may be all that stops its atoms from going back."]}, "run_times": {"this_property": ["The learned potential PET-OMat, relaxations of a supercell with an antisite pair (84 atoms, 2 defect positions): 2.2 min on 16 vCPUs (AMD EPYC).", "r²SCAN+U relaxation in a fixed cell, 3 runs (84 atoms, 9 k-points, spin-polarised): from 3.1 min (6 steps) to 6.8 min (14 steps) on 16 vCPUs (Intel Xeon), summing to 15 min.", "r²SCAN+U single point, 2 runs (spin-polarised): 28 s (28 atoms, 81 k-points) and 97 s (84 atoms, 3×3×3 k-mesh) on 16 vCPUs.", "r²SCAN+U single point (28 atoms, 3×3×3 k-mesh, spin-polarised): 39 s on 4 vCPUs (Intel Xeon).", "Together these used 5.1 vCPU-hours.", "Its runs, timed or not, include those on the perfect crystal."]}}